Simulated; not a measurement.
{"series": "Exchange of hydroxide, oxide or water for C₆H₆O₂, to give Ge(IV) with 2 × catecholate, at a net charge of q", "what_changes": "the net charge q, by protons", "about": "These values are gathered from the members' own records, and the series may have further members that aren't given here. A pair of members is compared in the methods that have both. The methods disagree on it if two put it in opposite orders, each by more than any stated margin, and it's otherwise too close to tell if one is within that margin. Signs are counted likewise. A percentage is null where the mean size is within the margin. Agreement between methods doesn't show that they're right.", "quantities": [{"quantity": "log₁₀ K of exchange, with 12 outer waters", "methods_and_checks": ["Single points in def2-TZVPD and SMD water, with any CCSD(T) in a local approximation (DLPNO) and near its basis limit, on B3LYP-D4's structures and vibrations of the lowest forms that a learned potential proposed, at 25 °C. Any CCSD(T) has ωB97M-V's outer waters. All methods share their arrangements, which scatter by about 6 kJ/mol a solute, so small differences between members may be chance. We found too few measured constants of this sort to check it. As a rough guide, this is the check of our binding constants. Against 553 binding constants that were measured, or follow from measured constants, ωB97M-V's values with 12 outer waters were 2.5 powers of ten off on average (50% of their mean size), with a mean error of +1.8."], "members": [{"member": "q = 0", "note": "[Ge(C₆H₄O₂)(OH)₂(H₂O)] + C₆H₆O₂ ⇌ [Ge(C₆H₄O₂)₂(H₂O)₂] + H₂O.", "ωB97M-V": 6.2, "PBE0-D3(BJ)": 6.0, "r²SCAN-D4": 6.8}, {"member": "q = −1", "note": "[Ge(C₆H₄O₂)(OH)₃]⁻ + C₆H₆O₂ ⇌ [Ge(C₆H₄O₂)₂(OH)(H₂O)]⁻ + H₂O.", "ωB97M-V": 7.1, "PBE0-D3(BJ)": 7.2, "r²SCAN-D4": 7.6}, {"member": "q = −2", "note": "[Ge(C₆H₄O₂)(OH)₄]²⁻ + C₆H₆O₂ ⇌ [Ge(C₆H₄O₂)₂(OH)₂]²⁻ + 2 H₂O.", "ωB97M-V": 6.9, "PBE0-D3(BJ)": 8.6, "r²SCAN-D4": 6.9}], "agreement": {"margin": 0.5, "all methods": {"on_each_member's_sign": {"agree": 3, "disagree": 0}, "on_each_pair's_order": {"agree": 1, "disagree": 1, "too_close_to_tell": 1}}, "PBE0-D3(BJ) against ωB97M-V": {"on_each_member's_sign": {"agree": 3, "disagree": 0}, "on_each_pair's_order": {"agree": 2, "disagree": 0, "too_close_to_tell": 1}, "mean_difference": 0.533, "mean_absolute_difference_as_percent_of_the_mean_size": 9.9, "mean_absolute_difference_in_changes_between_members_as_percent_of_their_mean_size": 211.1}, "r²SCAN-D4 against ωB97M-V": {"on_each_member's_sign": {"agree": 3, "disagree": 0}, "on_each_pair's_order": {"agree": 1, "disagree": 0, "too_close_to_tell": 2}, "mean_difference": 0.367, "mean_absolute_difference_as_percent_of_the_mean_size": 5.4, "mean_absolute_difference_in_changes_between_members_as_percent_of_their_mean_size": 66.7}}}, {"quantity": "log₁₀ K of exchange, with no outer waters", "methods_and_checks": ["Single points in def2-TZVPD and SMD water, with any CCSD(T) in a local approximation (DLPNO) and near its basis limit, on B3LYP-D4's structures and vibrations of the lowest forms that a learned potential proposed, at 25 °C. Each species' form was chosen by ωB97M-V, allowing for outer waters, and so needn't be its lowest without them, or in another method. We found too few measured constants of this sort to check it. As a rough guide, this is the check of our binding constants. Against 553 binding constants that were measured, or follow from measured constants, ωB97M-V's values with no outer waters were 9.3 powers of ten off on average (185% of their mean size), with a mean error of +9.3."], "members": [{"member": "q = 0", "note": "[Ge(C₆H₄O₂)(OH)₂(H₂O)] + C₆H₆O₂ ⇌ [Ge(C₆H₄O₂)₂(H₂O)₂] + H₂O.", "ωB97M-V": -1.2, "PBE0-D3(BJ)": -1.8, "r²SCAN-D4": -0.6, "LC-ωPBE-D3(BJ)": -1.6}, {"member": "q = −1", "note": "[Ge(C₆H₄O₂)(OH)₃]⁻ + C₆H₆O₂ ⇌ [Ge(C₆H₄O₂)₂(OH)(H₂O)]⁻ + H₂O.", "ωB97M-V": 1.4, "PBE0-D3(BJ)": 0.7, "r²SCAN-D4": 2.0, "LC-ωPBE-D3(BJ)": 0.8}, {"member": "q = −2", "note": "[Ge(C₆H₄O₂)(OH)₄]²⁻ + C₆H₆O₂ ⇌ [Ge(C₆H₄O₂)₂(OH)₂]²⁻ + 2 H₂O.", "ωB97M-V": 10.7, "PBE0-D3(BJ)": 11.4, "r²SCAN-D4": 11.2, "LC-ωPBE-D3(BJ)": 11.5}], "agreement": {"margin": 0.5, "all methods": {"on_each_member's_sign": {"agree": 3, "disagree": 0}, "on_each_pair's_order": {"agree": 3, "disagree": 0}}, "PBE0-D3(BJ) against ωB97M-V": {"on_each_member's_sign": {"agree": 3, "disagree": 0}, "on_each_pair's_order": {"agree": 3, "disagree": 0}, "mean_difference": -0.2, "mean_absolute_difference_as_percent_of_the_mean_size": 15.0, "mean_absolute_difference_in_changes_between_members_as_percent_of_their_mean_size": 11.8}, "r²SCAN-D4 against ωB97M-V": {"on_each_member's_sign": {"agree": 3, "disagree": 0}, "on_each_pair's_order": {"agree": 3, "disagree": 0}, "mean_difference": 0.567, "mean_absolute_difference_as_percent_of_the_mean_size": 12.8, "mean_absolute_difference_in_changes_between_members_as_percent_of_their_mean_size": 0.8}, "LC-ωPBE-D3(BJ) against ωB97M-V": {"on_each_member's_sign": {"agree": 3, "disagree": 0}, "on_each_pair's_order": {"agree": 3, "disagree": 0}, "mean_difference": -0.0667, "mean_absolute_difference_as_percent_of_the_mean_size": 13.5, "mean_absolute_difference_in_changes_between_members_as_percent_of_their_mean_size": 11.8}}}, {"quantity": "the product's shortest bond from the centre to that ligand, in Å", "methods_and_checks": ["B3LYP-D4 in C-PCM water, with no outer waters. Each species' form was chosen by ωB97M-V, allowing for outer waters, and so needn't be its lowest without them, or in another method."], "members": [{"member": "q = 0", "note": "In [Ge(C₆H₄O₂)₂(H₂O)₂].", "B3LYP-D4": 1.852}, {"member": "q = −1", "note": "In [Ge(C₆H₄O₂)₂(OH)(H₂O)]⁻.", "B3LYP-D4": 1.89}, {"member": "q = −2", "note": "In [Ge(C₆H₄O₂)₂(OH)₂]²⁻.", "B3LYP-D4": 1.931}]}]}